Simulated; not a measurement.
{"formula": "Sr2MnRh4Sn3", "space_group": "P-4m2", "property": "relaxed structure and formation energy", "method": {"name": "r²SCAN", "program": "dft", "known_error": "On magnetic metals in our tests, it missed measured formation enthalpies by 0.08 eV per atom and volumes by 2% on average. Its competing phases and elements may have used any of our builds. Put on one zero, their energies agreed within 0.13 meV per atom in nine of ten, but about one magnetic run in fifty ended in another state."}, "notes": ["A learned potential took the relaxation's first steps, and DFT finished it. No distortion of lower symmetry was looked for, except any that an order of spins or orbitals brings, so the crystal may be unstable against one.", "The values with spin–orbit coupling rest on a further run, with no atom moved and the spins started along c. All the others leave it out.", "The hull is built from a list of measured and predicted phases of these elements, in the same method. Most of those were relaxed by a learned potential and then loosely by DFT, which in a few left the potential's cell as it was.", "In our tests the cohesive energies of 22 transition metals missed by 0.4 eV per atom on average, and a compound carries its elements' errors in proportion.", "The states at the Fermi level are averaged over about 0.1 eV.", "A label such as Rh1 counts that element's sites, in the structure's order.", "Our list of phases has no other structure of this formula, so none was compared.", "r²SCAN puts grey tin, the reference for Sn, about 0.1 eV per atom too far below white tin, the metal (against the real difference in Mehl et al., arXiv:2010.07168). So a metal's formation energy can be about 0.1 eV too high for each Sn atom, as our fit to measured intermetallics also finds, with a wide scatter. That changes its energy above the hull only where elemental Sn is a competing phase.", "r²SCAN can give a metal moments that are too large, or that the real one lacks, and can choose the wrong order."], "structure": {"cell": {"a": 4.455, "c": 10.842}, "sites": [["Sr", "2g", 0, 0.5, 0.2512], ["Mn", "1a", 0, 0, 0], ["Rh", "1c", 0.5, 0.5, 0.5], ["Rh", "1d", 0, 0, 0.5], ["Rh", "2g", 0, 0.5, 0.8725], ["Sn", "1b", 0.5, 0.5, 0], ["Sn", "2g", 0, 0.5, 0.6274]], "relaxed_in": "r²SCAN", "before_relaxation": {"source": "a calculated one from the Alexandria database", "space_group": "P-4m2", "cell": {"a": 4.431, "c": 11.145}, "sites": [["Sr", "2g", 0, 0.5, 0.2492], ["Mn", "1a", 0, 0, 0], ["Rh", "1c", 0.5, 0.5, 0.5], ["Rh", "1d", 0, 0, 0.5], ["Rh", "2g", 0, 0.5, 0.8686], ["Sn", "1b", 0.5, 0.5, 0], ["Sn", "2g", 0, 0.5, 0.6283]]}}, "values": {"formation_energy_eV_per_atom": -0.629, "energy_above_hull_meV_per_atom": 28, "cohesive_energy_eV_per_atom": 4.47, "band_gap_eV": 0.0, "states_at_fermi_level_per_eV_per_atom": 0.43, "unenhanced_sommerfeld_coefficient_mJ_per_K2_per_mol_of_atoms": 1.02, "density_g_per_cm3": 7.7, "volume_Å3_per_atom": 21.52, "magnetic_order": "antiferromagnetic", "kind_of_order_is_decided_in_this_method": true, "net_moment_μB_per_formula_unit": 0.0, "formation_energy_with_spin_orbit_eV_per_atom": -0.627, "band_gap_with_spin_orbit_eV": 0.0, "states_at_fermi_level_with_spin_orbit_per_eV_per_atom": 0.43, "dimensions_of_bonding": 3, "is_polar": false, "nearest_neighbours_Å": {"Mn–Rh": 2.62, "Rh–Sn": 2.62, "Sr–Sn": 3.41}, "neighbours": {"Sr": "6 Sn (4 at 3.41 and 2 at 3.52 Å), 8 Rh (4 at 3.42 and 4 at 3.50 Å) and 2 Mn at 3.52 Å [1 more Sn at 4.08 Å]", "Mn": "4 Rh at 2.62 Å, 4 Sn at 3.15 Å and 4 Sr at 3.52 Å [distorted cuboctahedron]", "Rh1 and Rh2": "4 Sn at 2.62 Å, 4 Rh at 3.15 Å and 4 Sr at 3.50 Å", "Rh3": "2 Mn at 2.62 Å, 3 Sn (2 at 2.62 and 1 at 2.66 Å) and 4 Sr at 3.42 Å", "Sn1": "4 Rh at 2.62 Å, 4 Mn at 3.15 Å and 4 Sr at 3.52 Å [distorted cuboctahedron]", "Sn2": "5 Rh (4 at 2.62 and 1 at 2.66 Å) and 4 Sr at 3.41 Å [1 more Sr at 4.08 Å]"}, "lowest_mixture_of_other_formulas": [{"formula": "Sr3Rh4Sn4", "space_group": "I-43m", "share_of_atoms": 0.733, "formation_energy_eV_per_atom": -0.705, "structure_is_by_analogy": true}, {"formula": "Mn3Rh4Sn", "space_group": "I4/mmm", "share_of_atoms": 0.267, "formation_energy_eV_per_atom": -0.529, "structure_is_from": "our own calculations"}], "energy_above_that_mixture_meV_per_atom": 28}, "notes_on_the_results": {"notes": ["The formation energy is relative to fcc Sr (ferromagnetic in r²SCAN, unlike the real metal; the moments lower that metal by about 8 meV per Sr atom), antiferromagnetic δ-Mn (lower in r²SCAN than its usual form), fcc Rh and grey Sn."]}, "run_times": {"relaxation_and_ground_state": ["The learned potential PET-OMat, first guess at the structure, which DFT may not use (10 atoms): 7 s on 4 vCPUs (AMD EPYC).", "r²SCAN single point, 4 runs (10 atoms, spin-polarised): from 18 s (75 k-points) to 53 s (384 k-points) on 4 vCPUs (AMD EPYC), summing to 2.2 min.", "r²SCAN single point, 6 runs (20 atoms, spin-polarised): from 20 s (128 k-points, light settings) to 40 s (192 k-points) on 16 vCPUs (AMD EPYC), summing to 2.6 min.", "r²SCAN relaxation, 2 runs (spin-polarised): 27 s (10 atoms, 196 k-points, 6 steps) and 40 s (20 atoms, 100 k-points, 5 steps) on 16 vCPUs (AMD EPYC).", "r²SCAN single point with band energies (20 atoms, 192 k-points, bands at 78 k-points, spin-polarised): 91 s on 16 vCPUs (AMD EPYC).", "r²SCAN single point with density of states (20 atoms, 75 k-points, 600-point k-mesh for the density of states, spin-polarised): 57 s on 16 vCPUs (AMD EPYC).", "r²SCAN+SOC single point with density of states (20 atoms, 75 k-points, 600-point k-mesh for the density of states): 1.8 min on 16 vCPUs (AMD EPYC).", "Together these used 2.3 vCPU-hours."]}}